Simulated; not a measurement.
{"formula": "Ag2IrF6", "space_group": "C2/m", "property": "infrared spectrum", "method": {"name": "PBEsol+U (U = 2.5 eV on Ir), from the harmonic vibrations at Γ and the Born charges", "program": "dft", "known_error": "In our tests of r²SCAN on 200 measured infrared and Raman lines of 41 crystals, half of the frequencies were within 1.6% and nine in ten within 7%, soft ones worst, but no intensity was compared with a measurement; none of those tests was on a magnet or was in PBEsol+U."}, "notes": ["By symmetry, the optical modes are 6Ag + 6Bg, seen in Raman spectra alone; and 5Au + 7Bu, seen in infrared spectra alone.", "Only a few kinds of bond are examined in naming a mode's motion, so it may also stretch others.", "The lines are at their harmonic, transverse frequencies, and a negative one is imaginary. Stability away from Γ wasn't calculated. Intensities are areas, averaged over directions and for a mole of the formula as it's written. A relative one has the largest as 100, and is null where symmetry forbids the line. Brackets give the direction of the field that is absorbed. Only the main shares of the kinetic energy are given.", "The remaining notes are on the crystal's structure and ground state.", "The ground state's two gaps alone don't show whether spin–orbit coupling has inverted the bands.", "The magnetic orders were compared without spin–orbit coupling, which is strong on Ir, and can change which is lowest.", "r²SCAN can choose the wrong magnetic order, or give one to a crystal that really has none."], "caution": "Some of these results are doubtful; see the notes after them.", "structure": {"cell": {"a": 5.83, "b": 9.37, "c": 4.873, "beta": 94.4}, "sites": [["Ag", "4g", 0, 0.3484, 0], ["Ir", "2c", 0, 0, 0.5], ["F", "4i", 0.2748, 0, 0.3023], ["F", "8j", 0.1413, 0.1484, 0.742]], "relaxed_in": "r²SCAN", "starting_structure": "a calculated one, made by putting other elements into a structure from the Materials Project or the Crystallography Open Database and relaxing it with the learned potential PET-OMat"}, "values": {"infrared_active_lines": 12, "strongest_line_cm-1": null, "as_calculated_for_the_unstable_structure": {"strongest_line_cm-1": 533, "its_intensity_km_per_mol": 701, "total_intensity_km_per_mol": 2095, "highest_polar_longitudinal_frequency_cm-1": 584, "lines": [{"frequency_cm-1": -392, "symmetry": "Bg", "relative_intensity": null, "raman_active": true, "kinetic_energy": "F 99%", "motion": "stretches Ir–F antisymmetrically"}, {"frequency_cm-1": 13, "symmetry": "Bg", "relative_intensity": null, "raman_active": true, "kinetic_energy": "Ag 87%"}, {"frequency_cm-1": 63, "symmetry": "Bg", "relative_intensity": null, "raman_active": true, "kinetic_energy": "F 68%, Ag 32%", "motion": "turns IrF₆ groups"}, {"frequency_cm-1": 78, "symmetry": "Ag", "relative_intensity": null, "raman_active": true, "kinetic_energy": "F 81%, Ag 19%", "motion": "turns IrF₆ groups"}, {"frequency_cm-1": 86, "symmetry": "Au (∥ b)", "relative_intensity": 7, "raman_active": false, "kinetic_energy": "Ag 58%, Ir 25%, F 17%"}, {"frequency_cm-1": 99, "symmetry": "Bu (⊥ b)", "relative_intensity": 8, "raman_active": false, "kinetic_energy": "Ag 58%, Ir 24%, F 18%"}, {"frequency_cm-1": 111, "symmetry": "Bg", "relative_intensity": null, "raman_active": true, "kinetic_energy": "Ag 55%, F 45%"}, {"frequency_cm-1": 131, "symmetry": "Ag", "relative_intensity": null, "raman_active": true, "kinetic_energy": "Ag 81%, F 19%"}, {"frequency_cm-1": 134, "symmetry": "Bu (⊥ b)", "relative_intensity": 6, "raman_active": false, "kinetic_energy": "Ag 53%, Ir 28%, F 19%"}, {"frequency_cm-1": 163, "symmetry": "Bg", "relative_intensity": null, "raman_active": true, "kinetic_energy": "F 83%, Ag 17%"}, {"frequency_cm-1": 193, "symmetry": "Ag", "relative_intensity": null, "raman_active": true, "kinetic_energy": "F 100%", "motion": "bends IrF₆ groups"}, {"frequency_cm-1": 201, "symmetry": "Au (∥ b)", "relative_intensity": 2, "raman_active": false, "kinetic_energy": "F 99%", "motion": "bends IrF₆ groups"}, {"frequency_cm-1": 212, "symmetry": "Ag", "relative_intensity": null, "raman_active": true, "kinetic_energy": "F 100%", "motion": "bends IrF₆ groups"}, {"frequency_cm-1": 218, "symmetry": "Bu (⊥ b)", "relative_intensity": 2, "raman_active": false, "kinetic_energy": "F 80%, Ir 20%", "motion": "bends IrF₆ groups"}, {"frequency_cm-1": 224, "symmetry": "Bg", "relative_intensity": null, "raman_active": true, "kinetic_energy": "F 91%", "motion": "bends IrF₆ groups"}, {"frequency_cm-1": 228, "symmetry": "Au (∥ b)", "relative_intensity": 1, "raman_active": false, "kinetic_energy": "F 85%", "motion": "bends IrF₆ groups"}, {"frequency_cm-1": 244, "symmetry": "Bu (⊥ b)", "relative_intensity": 0, "raman_active": false, "kinetic_energy": "F 85%", "motion": "bends IrF₆ groups"}, {"frequency_cm-1": 280, "symmetry": "Au (∥ b)", "relative_intensity": 0, "raman_active": false, "kinetic_energy": "F 96%", "motion": "bends IrF₆ groups"}, {"frequency_cm-1": 281, "symmetry": "Bu (⊥ b)", "relative_intensity": 7, "raman_active": false, "kinetic_energy": "F 92%", "motion": "bends IrF₆ groups"}, {"frequency_cm-1": 496, "symmetry": "Au (∥ b)", "relative_intensity": 70, "raman_active": false, "kinetic_energy": "F 81%, Ir 19%", "motion": "stretches Ir–F antisymmetrically"}, {"frequency_cm-1": 509, "symmetry": "Bu (⊥ b)", "relative_intensity": 95, "raman_active": false, "kinetic_energy": "F 81%, Ir 19%", "motion": "stretches Ir–F antisymmetrically"}, {"frequency_cm-1": 529, "symmetry": "Ag", "relative_intensity": null, "raman_active": true, "kinetic_energy": "F 100%", "motion": "stretches Ir–F antisymmetrically"}, {"frequency_cm-1": 533, "symmetry": "Bu (⊥ b)", "relative_intensity": 100, "raman_active": false, "kinetic_energy": "F 82%, Ir 18%", "motion": "stretches Ir–F antisymmetrically"}, {"frequency_cm-1": 562, "symmetry": "Ag", "relative_intensity": null, "raman_active": true, "kinetic_energy": "F 100%", "motion": "stretches Ir–F symmetrically"}]}}, "ground_state": {"method": "r²SCAN", "program": "dft", "energy_above_hull_meV_per_atom": 0, "magnetic_order": "ferromagnetic", "kind_of_order_is_decided_in_this_method": false}, "notes_on_the_results": {"notes": ["In r²SCAN the gap is under 0.3 eV, so the crystal was relaxed again in PBEsol+U, with a U of 2.5 eV on Ir. These results are for that crystal, and the structure that is given is the one from which it began. The new cell is 0.9% smaller, and its gap on the k-mesh is 0.41 eV.", "The second strongest line, at 509 cm⁻¹, is 95% as strong as the strongest, so a small error could make them change places. No line or strength counts as a value, since the structure is unstable.", "The Born charges, as means over directions and each element's atoms, are 1.37 for Ag, 3.91 for Ir and −1.11 for F. A line's dipole needn't follow from the mean Born charges, since their principal values run from −2.39 to −0.40 for F.", "An imaginary frequency means that in PBEsol+U the crystal would distort along that vibration. Moving the atoms along the vibration at 392i cm⁻¹ would lower the space group to P-1.", "Spin–orbit coupling may invert the bands, and these values, which leave it out, could then be far off.", "The remaining notes are on the crystal's structure and ground state.", "The crystal's relaxation began in space group P-31m with 9 atoms in the primitive cell, and didn't keep that symmetry.", "The magnetic order is undecided, since the lowest states are too close to rank with confidence.", "The gap depends on the order: in r²SCAN and on the same k-points, another state, with opposed spins and no net moment, has a gap that is 0.10 eV wider.", "Without a U, the gap in r²SCAN of a compound with moments on an open d shell can be several times too narrow.", "Spin–orbit coupling takes the ground state's largest spin moment from 0.49 to 0.33 μB."]}, "run_times": {"this_property": ["PBEsol+U single point, 9 runs (spin-polarised): from 9 s (18 atoms, 24 k-points, light settings) to 27 s (18 atoms, 40 k-points) on 4 vCPUs (AMD EPYC), summing to 2.3 min.", "PBEsol+U single point, 2 runs (18 atoms, spin-polarised): 12 s (150 k-points) and 19 s (160 k-points) on 16 vCPUs (AMD EPYC).", "PBEsol+U search for the lowest filling of the orbitals, 2 runs (18 atoms, 12 k-points, spin-polarised, light settings): 7 s to 2.1 min each on 4 vCPUs (AMD EPYC).", "PBEsol+U relaxation (18 atoms, 84 k-points, spin-polarised, 6 steps): 17 s on 16 vCPUs (AMD EPYC).", "PBEsol+U single point with band energies (9 atoms, 300 k-points, bands at 283 k-points, spin-polarised): 19 s on 16 vCPUs (AMD EPYC).", "PBEsol+U single point with band energies, 2 runs (9 atoms, 300 k-points, spin-polarised): 16 s (bands at 11 k-points) and 20 s (bands at 45 k-points) on 4 vCPUs (AMD EPYC).", "PBEsol+U DFPT Γ-point phonons, permittivity and Born charges with their ground state (9 atoms, 300 k-points, further k-points of its own for the field's response, spin-polarised): 3.0 min on 16 vCPUs (AMD EPYC).", "Together these used 87 vCPU-minutes."]}}